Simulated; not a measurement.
{"formula": "CdCoTeO6", "space_group": "P-31c", "property": "band gap", "method": {"name": "HSE06, without phonons or spin–orbit coupling, but for the values that name the coupling", "program": "dft", "known_error": "In our tests on 44 magnetic insulators of 3d metals, HSE06 missed the measured gap, mostly an edge of absorption, by 0.7 eV on average, and was usually too wide."}, "notes": ["Whether the gap is direct is judged in the zone of the magnetic cell, which is twice as large as the crystal's primitive cell and folds its bands.", "Excitations within a partly filled d shell can absorb light far below this gap.", "That is with the moments along c, and is only an estimate, since a magnet's band edges may be other states in the two methods.", "The remaining notes are on the crystal's structure and ground state.", "r²SCAN+U can choose the wrong magnetic order, or give one to a crystal that really has none."], "caution": "Some of these results are doubtful; see the notes after them.", "structure": {"cell": {"a": 5.011, "c": 9.707}, "sites": [["Cd", "2b", 0, 0, 0], ["Co", "2c", "1/3", "2/3", 0.25], ["Te", "2d", "2/3", "1/3", 0.25], ["O", "12i", 0.008, 0.37, 0.143]], "relaxed_in": "r²SCAN+U (U = 2.3 eV on Co)", "starting_structure": "a calculated one from the Alexandria database"}, "values": {"band_gap_eV": 2.72, "gap_type": "indirect, but nearly direct", "least_direct_gap_eV": 2.75, "band_gap_with_spin_orbit_eV": 2.7, "sizes_of_the_largest_moments_within_atomic_spheres_μB": {"Co": 1.02}}, "ground_state": {"method": "r²SCAN+U", "program": "dft", "energy_above_hull_meV_per_atom": 15, "band_gap_eV": 1.57, "band_gap_with_spin_orbit_eV": 1.55, "magnetic_order": "antiferromagnetic"}, "notes_on_the_results": {"notes": ["Those differ slightly, which adds to the error of any difference between the runs, and can by itself fail a check.", "HSE06 was started in more than one way, since it can stay in whichever state of an open shell it begins with.", "The run that is given began from a filling of the orbitals that a search in PBEsol+U had found, with a U on the d or f orbitals in its semilocal first stage alone.", "It ends 2.9 meV per atom below the state that HSE06 reaches from r²SCAN+U's moments alone, on the same structure.", "The gap with spin–orbit coupling is HSE06's, less the 0.02 eV that the coupling takes from the gap in r²SCAN+U on this structure."]}, "run_times": {"this_property": ["HSE06 single point with band energies (36 atoms, 16 k-points, bands at 5 k-points, spin-polarised): 3.1 min on 16 vCPUs (Intel Xeon).", "PBEsol+U single point (36 atoms, 12 k-points, spin-polarised): 21 s on 4 vCPUs (Intel Xeon).", "PBEsol+U single point (36 atoms, 12 k-points, spin-polarised): 12 s on 16 vCPUs (Intel Xeon).", "PBEsol+U search for the lowest filling of the orbitals (36 atoms, 12 k-points, spin-polarised, light settings): 7.0 min on 4 vCPUs (Intel Xeon).", "HSE06 single point with band energies (36 atoms, 16 k-points, bands at 5 k-points, spin-polarised): 27 min on 16 vCPUs (Intel Xeon).", "Together these used 8.6 vCPU-hours."]}}